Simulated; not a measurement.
{"formula": "BaLaCuS3", "space_group": "Pnma", "property": "Bader charges", "method": {"name": "r²SCAN+rVV10, with Bader's analysis of the density", "program": "our DFT code", "known_error": "In our tests on over 100 crystals, our DFT code's and VASP's mean charges of an element differed by 0.01 e in the median, and by about 0.3 e at most, in perchlorates, where our DFT code's match a calculation with all the electrons."}, "notes": ["Sites are numbered by element in the order of the structure's list, and are given only where an element's atoms differ by 0.05 e or more.", "A Bader charge is not an oxidation state: in a salt it's usually smaller, and in an alloy it also counts how the atoms share the space.", "Our own script averages the atoms' charges, and gives any maximum of the density on a bond between two like atoms of a non-metal or metalloid to those atoms.", "The remaining notes are on the crystal's structure and ground state.", "A crystal with this formula and space group has been made, but this one began from another, predicted structure, and needn't have the same arrangement of atoms.", "r²SCAN+rVV10 puts Cu's and Ag's filled d levels too high, so such a compound's gap is typically 0.6 to 1.1 eV too narrow, and can close."], "caution": "The crystal's structure or ground state is in some doubt; see the notes after the results.", "values": {"mean_charges_e": {"Ba": 1.48, "La": 1.88, "Cu": 0.42, "S": -1.26}, "charges_of_unlike_sites_e": {"S1": -1.36, "S2": -1.26, "S3": -1.16}, "mean_basin_volumes_Å3": {"Ba": 27.3, "La": 20.7, "Cu": 13.5, "S": 31.4}}, "structure": {"cell": {"a": 13.827, "b": 4.116, "c": 10.95}, "sites": [["Ba", "4c", 0.2212, 0.25, 0.0281], ["La", "4c", 0.0152, 0.25, 0.3287], ["Cu", "4c", 0.4888, 0.25, 0.5909], ["S", "4c", 0.108, 0.25, 0.5652], ["S", "4c", 0.362, 0.25, 0.7331], ["S", "4c", 0.4162, 0.25, 0.3963]], "relaxed_in": "r²SCAN+rVV10", "starting_structure": "a calculated one from the Open Quantum Materials Database"}, "ground_state": {"method": "r²SCAN+rVV10", "program": "our DFT code", "energy_above_hull_meV_per_atom": 75, "magnetic_order": "none"}, "notes_on_the_results": {"notes": ["The remaining notes are on the crystal's structure and ground state.", "The crystal lies 75 meV per atom above another structure of this formula, one from the Materials Project in space group Pnma too but with its atoms arranged differently."]}, "run_times": {"this_property": ["Our DFT code, r²SCAN+rVV10 single point with Bader charges (24 atoms, 72 k-points): 24 s on 16 vCPUs (Intel Xeon)."]}}